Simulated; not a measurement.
{"formula": "Cu2ZnGeS4", "space_group": "I-4", "property": "point defect", "of": {"defect": "Mg on Cu's site", "site": ["Cu", "2c", 0, 0.5, 0.25]}, "method": {"name": "HSE06 supercell at one k-point, with the atoms held where r²SCAN left them after a search in PBEsol, and corrected for its size", "program": "VASP 6.6.1, with our DFT code for the band gap and the permittivities, and pydefect 0.10.1 for the correction", "known_error": "Twenty donors' levels were 0.13 eV from measured ones on average, but the eight deeper than 0.1 eV were 0.3 off and the worst 1.2."}, "notes": ["Charges from +1 to −1 were calculated, in a supercell of 48 atoms whose images lie 9.9 Å apart. There, at one mean-value k-point, away from Γ, VASP relaxed nine defect structures with PBEsol, and then, with r²SCAN, the best at each charge that the defect held. A relaxation stops, often at its first step in the second functional, once it is predicted to gain under 4 meV more in the first or 8 meV in the second, and that gain is counted. One that runs out of steps may have up to 50 meV left. The size correction (after Kumagai and Oba) uses a static permittivity of 10.3 to 10.7 by axis. Of two sites it is on the one that is lowest at a charge of +1, by 0.09 eV in PBEsol. Its other charges were started only there, and on another site its levels may differ.", "Only the nearest neighbours are listed, so longer bonds may be left out.", "The remaining notes are on the crystal's structure and ground state.", "r²SCAN puts Cu's and Ag's filled d levels too high, so such a compound's gap is typically 0.6 to 1.1 eV too narrow, and can close."], "caution": "Some of these results are doubtful; see the notes after them.", "structure": {"cell": {"a": 5.308, "c": 10.526}, "sites": [["Cu", "2a", 0, 0, 0], ["Cu", "2c", 0, 0.5, 0.25], ["Zn", "2b", 0, 0, 0.5], ["Ge", "2d", 0, 0.5, 0.75], ["S", "8g", 0.2423, 0.2501, 0.8729]], "relaxed_in": "r²SCAN", "starting_structure": "a calculated one from the Materials Cloud three-dimensional crystals database, as copied in the data set Massive Atomic Diversity"}, "values": {"host_band_gap_eV": 1.9, "stable_charges": [1, 0], "further_charges_may_be_stable": true, "transition_levels": [{"charges": "+1/0", "above_valence_band_eV": null, "below_conduction_band_eV": null}]}, "ground_state": {"method": "r²SCAN", "program": "our DFT code", "energy_above_hull_meV_per_atom": 0, "magnetic_order": "none"}, "notes_on_the_results": {"notes": ["VASP then ran HSE06 on two of the defect's structures and on the perfect cell, with the atoms held. Those are the states that were stable in r²SCAN or might become so, and the hybrid hasn't tested any other charge. The valence-band top is the perfect cell's highest level, moved by r²SCAN's step from its k-point to the true top, and the gap of 1.9 eV is HSE06's by our DFT code.", "As the Fermi level rises through the gap, the defect's charge goes from +1 to 0. (+1/0) isn't settled: at a charge of 0, the search for a trapped electron found only one that has at most a quarter of its orbital on any one atom, and whose depth this method can't give. It isn't known whether the defect can turn negative.", "Counting from the valence-band top, the study from r²SCAN's energies, in the same gap, has (+1/0) not settled.", "At a charge of +1, it has 4 S at 2.42 Å, where Cu had 4 S at 2.30 Å.", "In HSE06 some of the charge is in a band at a charge of 0, so that state is left out.", "At a charge of −1 the extra electrons spread widely from each of the search's usual starting structures that settled in PBEsol, whose conduction band lies too low. So four distorted starting structures were relaxed again at a k-point where that band lies 0.31 eV higher. None gave a settled structure with those electrons localised in the gap. A DX centre isn't ruled out.", "These further numbers aren't settled. A state at a charge of 0 isn't counted, since some of the charge is in a band. If it is counted, then by HSE06's own states, at +1 and 0, (+1/0) lies 0.24 eV inside the conduction band. The energy of an electron in a wide orbital depends on the cell. At its one k-point, the perfect crystal's lowest empty level lies 0.45 eV above the conduction-band bottom, and the electron gains up to 0.15 eV by exchange with itself."]}, "run_times": {"this_property": ["Our DFT code, r²SCAN single point (8 atoms, 75 k-points): 6 s on 4 vCPUs (AMD EPYC).", "Our DFT code, HSE06 single point with band energies (8 atoms, 5×5×5 k-mesh, bands at 1 k-point): 59 s on 16 vCPUs (AMD EPYC).", "Our DFT code, r²SCAN single point with band energies (8 atoms, 128 k-points, bands at 4 k-points): 8 s on 4 vCPUs (AMD EPYC).", "Our DFT code, r²SCAN DFPT Γ-point phonons, permittivity and Born charges with their ground state (8 atoms, 144 k-points, 9×9×9 k-mesh for the density and further k-points of its own for the field's response): 57 s on 16 vCPUs (AMD EPYC).", "pydefect, finite-size charge corrections, 12 runs: 2 to 3 s each on 4 vCPUs, summing to 28 s.", "Its runs, timed or not, include those on the perfect crystal, and the semilocal search for the defect's structures."]}}